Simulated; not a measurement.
{"formula": "AgHg2GaS4", "space_group": "I-42m", "property": "point defect", "of": {"defect": "interstitial H"}, "method": {"name": "HSE06 supercell at one k-point, with the atoms held where r²SCAN left them after a search in PBEsol, and corrected for its size", "program": "VASP 6.6.1, with our DFT code for the band gap and the permittivities, and pydefect 0.10.1 for the correction", "known_error": "Hydrogen's levels were 0.09 eV from measured ones on average in eight semiconductors."}, "notes": ["Only its likeliest places were calculated, so a lower one may have been missed. Only the nearest neighbours are listed, so longer bonds may be left out.", "A shallow level's depth isn't the hybrid's own, since the model takes its mass and permittivity from the study in r²SCAN.", "The remaining notes are on the crystal's structure and ground state.", "r²SCAN puts Cu's and Ag's filled d levels too high, so such a compound's gap is typically 0.6 to 1.1 eV too narrow, and can close."], "caution": "Some of these results are doubtful; see the notes after them.", "structure": {"cell": {"a": 5.841, "c": 11.124}, "sites": [["Ag", "2a", 0, 0, 0], ["Hg", "4d", 0, 0.5, 0.25], ["Ga", "2b", 0, 0, 0.5], ["S", "8i", 0.2304, 0.2304, 0.3856]], "relaxed_in": "r²SCAN", "starting_structure": "a calculated one, made by putting other elements into a structure from the Materials Project or the Crystallography Open Database and relaxing it with the learned potential PET-OMat"}, "values": {"host_band_gap_eV": 1.19, "stable_charges": [1, 0], "transition_levels": [{"charges": "+1/0", "above_valence_band_eV": 1.19, "below_conduction_band_eV": 0.0, "kind": "shallow donor"}]}, "ground_state": {"method": "r²SCAN", "program": "our DFT code", "energy_above_hull_meV_per_atom": 18, "magnetic_order": "none"}, "notes_on_the_results": {"notes": ["Charges from +1 to −1 were calculated, in a supercell of 48 atoms whose images lie 10.8 Å apart. There, at one mean-value k-point, away from Γ, VASP relaxed eleven defect structures with PBEsol, and then, with r²SCAN, the best at each charge that the defect held. A relaxation stops, often at its first step in the second functional, once it is predicted to gain under 4 meV more in the first or 8 meV in the second, and that gain is counted. One that runs out of steps may have up to 50 meV left. The size correction (after Kumagai and Oba) uses a static permittivity of 13.5 to 19.1 by axis, from our DFT code's perturbation theory with r²SCAN. That functional gives this crystal a direct gap of only 0.53 eV, so the permittivity is a rough one, from a coarse k-mesh that avoids the points of high symmetry.", "VASP then ran HSE06 on two of the defect's structures and on the perfect cell, with the atoms held. Those are the states that were stable in r²SCAN or might become so, and the hybrid hasn't tested any other charge. The valence-band top is the perfect cell's highest level, moved by r²SCAN's step from its k-point to the true top, and the gap of 1.2 eV is HSE06's by our DFT code. These values leave out spin–orbit coupling, which hardly changes the ground state's gap.", "As the Fermi level rises through the gap, the defect's charge goes from +1 to 0. (+1/0) is shallow: no deeper state of its electron was found, and a hydrogen-like model with a calculated band mass of 0.11 free-electron masses binds it by under 0.01 eV. No negative state was found to be stable in the gap.", "Counting from the valence-band top, the study from r²SCAN's energies, in the same gap, has (+1/0) shallow, under 0.01 eV from the conduction-band bottom by a hydrogen-like model.", "At a charge of +1, it has 1 S at 1.38 Å, and one Ag atom has moved 0.7 Å away from it.", "In HSE06 some of the charge is in a band at a charge of 0, so that state is left out.", "These further numbers aren't settled. A state at a charge of 0 isn't counted, since some of the charge is in a band. If it is counted, then by HSE06's own states, at +1 and 0, (+1/0) lies 0.90 eV inside the conduction band. The energy of so spread an electron depends on the cell. At its one k-point, the perfect crystal's lowest empty level lies 1.10 eV above the conduction-band bottom, and the electron gains up to 0.11 eV by exchange with itself."]}, "run_times": {"this_property": ["Our DFT code, HSE06 single point with band energies (8 atoms, 75 k-points, bands at 1 k-point): 32 s on 16 vCPUs (AMD EPYC).", "Our DFT code, r²SCAN single point with band energies (8 atoms, 5×5×5 k-mesh, bands at 4 k-points): 8 s on 4 vCPUs (AMD EPYC).", "Our DFT code, r²SCAN DFPT permittivity and Born charges with their ground state (8 atoms, 75 k-points): 8.0 min on 4 vCPUs (AMD EPYC).", "Our DFT code, r²SCAN DFPT Γ-point phonons with their ground state (8 atoms, 75 k-points): 7.8 min on 16 vCPUs (AMD EPYC).", "pydefect, finite-size charge corrections, 12 runs: 2 to 3 s each on 4 vCPUs, summing to 25 s.", "Its runs, timed or not, include those on the perfect crystal, and the semilocal search for the defect's structures."]}}